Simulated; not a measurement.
{"series": "added F (1/12 for each (1×1) cell), on bare close-packed faces of the class: metal", "what_changes": "the material, and with it the slab's cell and thickness", "about": "These values are gathered from the members' own records, and the series may have further members that aren't given here. A pair of members is compared in the methods that have both. The methods disagree on it if two put it in opposite orders, each by more than any stated margin, and it's otherwise too close to tell if one is within that margin. Signs are counted likewise. A percentage is null where the mean size is within the margin. Agreement between methods doesn't show that they're right.", "quantities": [{"quantity": "the mean energy of 1/2 F₂(g) → F(surface), in eV", "methods_and_checks": [{"for": ["bare Ag(111), at 1.2 per nm²", "bare Al(111), at 1.2 per nm²", "bare Au(111), at 1.1 per nm²", "bare Cu(111), at 1.5 per nm²", "bare Ir(111), at 1.3 per nm²", "bare Pd(111), at 1.3 per nm²", "bare Rh(111), at 1.3 per nm²", "bare Ru(0001), at 1.3 per nm²"], "about": "r²SCAN+rVV10, on the lowest structures that a search on learned potentials and DFT's relaxations found. A mean or a change counts from the starting surface. RPBE and rev-vdW-DF2 are single points on the r²SCAN+rVV10 structures and lattice, and of those only rev-vdW-DF2 has dispersion. The cell keeps the untreated lattice, so a modified layer can be strained. Energies have no zero-point, thermal or spin–orbit terms, and none is a barrier. Against measurements, r²SCAN+rVV10 overbound atoms on metals by a mean 12% of their bonds (28% for halogens), where RPBE erred by 5%, and its shifts of levels were off by 38%. Both missed our marks."}, {"for": ["bare Co(0001), at 1.6 per nm²"], "about": "r²SCAN+rVV10, on the lowest structures that a search on learned potentials and DFT's relaxations found. A mean or a change counts from the starting surface. The cell keeps the untreated lattice, so a modified layer can be strained. Energies have no zero-point, thermal or spin–orbit terms, and none is a barrier. Against measurements, r²SCAN+rVV10 overbound atoms on metals by a mean 12% of their bonds (28% for halogens), where RPBE erred by 5%, and its shifts of levels were off by 38%. Both missed our marks."}], "members": [{"member": "bare Ag(111), at 1.2 per nm²", "note": "The added atoms lie on the surface, and break none of its back bonds.", "r²SCAN+rVV10": -2.92, "RPBE": -2.24, "rev-vdW-DF2": -2.55}, {"member": "bare Al(111), at 1.2 per nm²", "note": "The added atoms lie on the surface, and break none of its back bonds.", "r²SCAN+rVV10": -4.2, "RPBE": -3.84, "rev-vdW-DF2": -4.08}, {"member": "bare Au(111), at 1.1 per nm²", "note": "The added atoms lie on the surface, and break none of its back bonds.", "r²SCAN+rVV10": -2.04, "RPBE": -1.37, "rev-vdW-DF2": -1.75}, {"member": "bare Co(0001), at 1.6 per nm²", "note": "The added atoms lie on the surface, and break none of its back bonds. Its own record lists a doubt.", "r²SCAN+rVV10": -3.71, "RPBE": -2.86, "rev-vdW-DF2": -3.21}, {"member": "bare Cu(111), at 1.5 per nm²", "note": "The added atoms lie on the surface, and break none of its back bonds.", "r²SCAN+rVV10": -3.19, "RPBE": -2.43, "rev-vdW-DF2": -2.81}, {"member": "bare Ir(111), at 1.3 per nm²", "note": "The added atoms lie on the surface, and break none of its back bonds.", "r²SCAN+rVV10": -2.65, "RPBE": -2.19, "rev-vdW-DF2": -2.45}, {"member": "bare Pd(111), at 1.3 per nm²", "note": "The added atoms lie on the surface, and break none of its back bonds. Its own record lists a doubt.", "r²SCAN+rVV10": -2.51, "RPBE": -1.76, "rev-vdW-DF2": -2.16}, {"member": "bare Rh(111), at 1.3 per nm²", "note": "The added atoms lie on the surface, and break none of its back bonds. Its own record lists a doubt.", "r²SCAN+rVV10": -2.86, "RPBE": -2.2, "rev-vdW-DF2": -2.58}, {"member": "bare Ru(0001), at 1.3 per nm²", "note": "The added atoms lie on the surface, and break none of its back bonds.", "r²SCAN+rVV10": -3.35, "RPBE": -2.74, "rev-vdW-DF2": -3.1}], "agreement": {"margin": 0.03, "RPBE against r²SCAN+rVV10": {"on_each_member's_sign": {"agree": 9, "disagree": 0}, "on_each_pair's_order": {"agree": 35, "disagree": 0, "too_close_to_tell": 1}, "mean_difference": 0.644, "mean_absolute_difference_as_percent_of_the_mean_size": 21.1, "mean_absolute_difference_in_changes_between_members_as_percent_of_their_mean_size": 22.6}, "rev-vdW-DF2 against r²SCAN+rVV10": {"on_each_member's_sign": {"agree": 9, "disagree": 0}, "on_each_pair's_order": {"agree": 35, "disagree": 0, "too_close_to_tell": 1}, "mean_difference": 0.304, "mean_absolute_difference_as_percent_of_the_mean_size": 10.0, "mean_absolute_difference_in_changes_between_members_as_percent_of_their_mean_size": 17.0}}}, {"quantity": "the change of the work function, in eV", "methods_and_checks": [{"for": ["bare Ag(111), at 1.2 per nm²", "bare Al(111), at 1.2 per nm²", "bare Au(111), at 1.1 per nm²", "bare Cu(111), at 1.5 per nm²", "bare Ir(111), at 1.3 per nm²", "bare Pd(111), at 1.3 per nm²", "bare Rh(111), at 1.3 per nm²", "bare Ru(0001), at 1.3 per nm²"], "about": "r²SCAN+rVV10, on the lowest structures that a search on learned potentials and DFT's relaxations found. A mean or a change counts from the starting surface. RPBE and rev-vdW-DF2 are single points on the r²SCAN+rVV10 structures and lattice, and of those only rev-vdW-DF2 has dispersion. The cell keeps the untreated lattice, so a modified layer can be strained. Energies have no zero-point, thermal or spin–orbit terms, and none is a barrier. Against measurements, r²SCAN+rVV10 overbound atoms on metals by a mean 12% of their bonds (28% for halogens), where RPBE erred by 5%, and its shifts of levels were off by 38%. Both missed our marks."}, {"for": ["bare Co(0001), at 1.6 per nm²"], "about": "r²SCAN+rVV10, on the lowest structures that a search on learned potentials and DFT's relaxations found. A mean or a change counts from the starting surface. The cell keeps the untreated lattice, so a modified layer can be strained. Energies have no zero-point, thermal or spin–orbit terms, and none is a barrier. Against measurements, r²SCAN+rVV10 overbound atoms on metals by a mean 12% of their bonds (28% for halogens), where RPBE erred by 5%, and its shifts of levels were off by 38%. Both missed our marks."}], "members": [{"member": "bare Ag(111), at 1.2 per nm²", "r²SCAN+rVV10": 0.34, "RPBE": 0.34, "rev-vdW-DF2": 0.34}, {"member": "bare Al(111), at 1.2 per nm²", "r²SCAN+rVV10": 0.57, "RPBE": 0.56, "rev-vdW-DF2": 0.56}, {"member": "bare Au(111), at 1.1 per nm²", "r²SCAN+rVV10": 0.28, "RPBE": 0.27, "rev-vdW-DF2": 0.27}, {"member": "bare Co(0001), at 1.6 per nm²", "note": "Its own record lists a doubt.", "r²SCAN+rVV10": 0.14, "RPBE": 0.11, "rev-vdW-DF2": 0.12}, {"member": "bare Cu(111), at 1.5 per nm²", "r²SCAN+rVV10": 0.2, "RPBE": 0.21, "rev-vdW-DF2": 0.22}, {"member": "bare Ir(111), at 1.3 per nm²", "r²SCAN+rVV10": 0.45, "RPBE": 0.43, "rev-vdW-DF2": 0.42}, {"member": "bare Pd(111), at 1.3 per nm²", "note": "Its own record lists a doubt.", "r²SCAN+rVV10": 0.32, "RPBE": 0.3, "rev-vdW-DF2": 0.29}, {"member": "bare Rh(111), at 1.3 per nm²", "note": "Its own record lists a doubt.", "r²SCAN+rVV10": 0.23, "RPBE": 0.2, "rev-vdW-DF2": 0.19}, {"member": "bare Ru(0001), at 1.3 per nm²", "r²SCAN+rVV10": 0.18, "RPBE": 0.17, "rev-vdW-DF2": 0.17}], "agreement": {"margin": 0.03, "RPBE against r²SCAN+rVV10": {"on_each_member's_sign": {"agree": 9, "disagree": 0}, "on_each_pair's_order": {"agree": 31, "disagree": 0, "too_close_to_tell": 5}, "mean_difference": -0.0133, "mean_absolute_difference_as_percent_of_the_mean_size": 5.2, "mean_absolute_difference_in_changes_between_members_as_percent_of_their_mean_size": 9.7}, "rev-vdW-DF2 against r²SCAN+rVV10": {"on_each_member's_sign": {"agree": 9, "disagree": 0}, "on_each_pair's_order": {"agree": 31, "disagree": 0, "too_close_to_tell": 5}, "mean_difference": -0.0144, "mean_absolute_difference_as_percent_of_the_mean_size": 6.3, "mean_absolute_difference_in_changes_between_members_as_percent_of_their_mean_size": 13.1}}}]}